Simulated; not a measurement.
{"formula": "Sr2MgIrO6", "space_group": "I4/m", "property": "electronic permittivity and Born charges", "method": {"name": "HSE06 perturbation theory, with the ions held, on the structure from r²SCAN, in its magnetic order and averaged over that order's domains", "program": "dft", "known_error": "In our tests of HSE06 on 15 magnetic insulators, beside four in which it gave no value or didn't finish, the electronic permittivity was typically 6% from the measured one, and no crystal's mean error was much over 10%, except in two compounds of Eu, whose values were 20 and 51% too high, but no tested crystal had a moment on a 4d or 5d metal."}, "notes": ["The indices and the reflectance, at normal incidence, hold well below the gap and above the vibrations, and the polarisability is by Clausius and Mossotti's relation. A single permittivity is a mean over directions, and the single index and the reflectance follow from the mean electronic permittivity. The principal indices are listed lowest first, and the birefringence is their spread.", "Tensors have x along a and y in the plane of a and b, and a Born tensor is that of the atom at its site's listed position, with a row for each direction of the field. An element's sites are numbered in the structure's order.", "The structure's stability wasn't tested in HSE06.", "The values leave out spin–orbit coupling.", "The remaining notes are on the crystal's structure and ground state.", "The magnetic orders were compared without spin–orbit coupling, which is strong on Ir, and can change which is lowest.", "r²SCAN can choose the wrong magnetic order, or give one to a crystal that really has none."], "caution": "Some of these results are doubtful; see the notes after them.", "values": {"electronic_permittivity": 5.2, "refractive_index": 2.28, "principal_refractive_indices": [2.269, 2.269, 2.304], "birefringence": 0.035, "reflectance_below_the_gap": 0.152, "electronic_polarisability_Å3_per_formula_unit": 17.0, "electronic_permittivity_tensor": [[5.15, 0, 0], [0, 5.15, 0], [0, 0, 5.31]], "born_charges_e": [{"site": "Sr", "mean": 2.53, "tensor": [[2.49, -0.09, 0], [0.09, 2.49, 0], [0, 0, 2.6]]}, {"site": "Mg", "mean": 3.28, "tensor": [[3.27, 0.29, 0], [-0.29, 3.27, 0], [0, 0, 3.29]]}, {"site": "Ir", "mean": 6.25, "tensor": [[6.27, -0.02, 0], [0.02, 6.27, 0], [0, 0, 6.2]]}, {"site": "O1", "mean": -2.41, "tensor": [[-1.74, -0.06, 0], [0.06, -1.74, 0], [0, 0, -3.74]]}, {"site": "O2", "mean": -2.44, "tensor": [[-3.16, -0.95, 0], [-0.97, -2.35, 0], [0, 0, -1.8]]}]}, "structure": {"cell": {"a": 5.554, "c": 7.935}, "sites": [["Sr", "4d", 0, 0.5, 0.25], ["Mg", "2a", 0, 0, 0], ["Ir", "2b", 0, 0, 0.5], ["O", "4e", 0, 0, 0.2575], ["O", "8h", 0.2241, 0.2913, 0]], "relaxed_in": "r²SCAN", "starting_structure": "a calculated one from the Open Quantum Materials Database"}, "ground_state": {"method": "r²SCAN", "program": "dft", "energy_above_hull_meV_per_atom": 0, "magnetic_order": "antiferromagnetic", "kind_of_order_is_decided_in_this_method": false}, "notes_on_the_results": {"notes": ["Where the gap without exact exchange is narrow or closed, as it is here, HSE06's electronic permittivity can be far off.", "The remaining notes are on the crystal's structure and ground state.", "The crystal's relaxation began in space group R-3 with 10 atoms in the primitive cell, and didn't keep that symmetry, though it ended within 0.03 Å of some that it had lacked.", "The magnetic order is undecided, since the states that were compared may fill their orbitals differently.", "Without a U, the gap in r²SCAN of a compound with moments on an open d shell can be several times too narrow."]}, "run_times": {"this_property": ["HSE06 single point (20 atoms, 36 k-points, spin-polarised): 63 s on 16 vCPUs (Intel Xeon).", "HSE06 DFPT permittivity and Born charges with their ground state (20 atoms, 36 k-points, further k-points of its own for the field's response, spin-polarised): 13 min on 32 vCPUs (Intel Xeon).", "Together these used 7.2 vCPU-hours."]}}